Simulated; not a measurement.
{"formula": "Ba2Ca2Bi2Se", "space_group": "I4/mmm", "property": "Seebeck coefficient against doping and temperature", "of": {"carriers": "holes"}, "method": {"name": "Boltzmann equation at a constant relaxation time, on HSE06's bands with spin–orbit coupling, as our own script fitted them to its levels and r²SCAN's", "program": "The DFT code and BoltzTraP2 26.3.1", "known_error": "In our tests on 16 doped crystals with gaps under 1 eV in r²SCAN, it missed 66 measured coefficients by 20 μV/K in the median, and nine in ten by under 70. Our checks add no k-points between the lines that a note describes, so a value can occasionally be off by several times what they show, above all where many bands cross near an edge, as in a supercell."}, "notes": ["Each mass is that of one parabolic band with as many holes and the same conductivity or Seebeck coefficient. Those are of the holes alone, and count the undoped crystal's own among them.", "The values without an axis are for grains of all orientations side by side.", "While one sign of carrier conducts, the coefficient depends on how the relaxation time changes with energy, and not on its length. The second set of values has scattering in proportion to the density of states, which in doped crystals missed measurements by more, nearly always falling short, and sometimes had the wrong sign.", "The highest power factor is sought among the dopings of 10¹⁷ to 10²¹ per cm³ that give the coefficient the carriers' own sign, and leave the Fermi level within 0.5 eV of the gap.", "Doping only moves the Fermi level in the static crystal's bands, which is crude at 10²¹ per cm³. Phonon drag and polarons are left out, and whether the crystal can be so doped or so heated isn't calculated.", "The remaining notes are on the crystal's structure and ground state.", "The ground state's two gaps alone don't show whether spin–orbit coupling has inverted the bands.", "Without spin–orbit coupling, the gap in r²SCAN+rVV10 of a compound of Pb, Bi or Po can be far wider than the real one, as it is in PbTe and Bi₂Te₃.", "With spin–orbit coupling a gap in r²SCAN+rVV10 is usually too narrow, unless the bands are inverted, so it needn't be nearer the real one than the gap without."], "caution": "Some of these results are doubtful; see the notes after them.", "structure": {"cell": {"a": 5.377, "c": 18.264}, "sites": [["Ba", "4e", 0, 0, 0.1759], ["Ca", "4c", 0, 0.5, 0], ["Bi", "4e", 0, 0, 0.3734], ["Se", "2a", 0, 0, 0]], "relaxed_in": "r²SCAN+rVV10", "starting_structure": "a calculated one from the Alexandria database"}, "values": {"net_doping_per_cm3": [1e+18, 1e+19, 1e+20, 1e+21], "seebeck_coefficient_microvolt_per_K": {"300 K": [413, 226, 75, 9], "600 K": [433, 311, 133, 25], "900 K": [98, 310, 174, 44]}, "seebeck_coefficient_with_scattering_by_density_of_states_microvolt_per_K": {"300 K": [330, 152, 46, -22], "600 K": [297, 250, 89, -29], "900 K": [-60, 213, 123, -24]}, "seebeck_coefficient_by_axis_microvolt_per_K": {"a": {"300 K": [407, 222, 74, 11], "600 K": [422, 309, 131, 29], "900 K": [67, 302, 172, 49]}, "c": {"300 K": [null, 251, 80, 1], "600 K": [490, 325, 140, 8], "900 K": [307, 349, 178, 22]}}, "conductivity_over_relaxation_time_1e18_per_ohm_m_s": {"300 K": [0.12, 1.1, 8.5, 34], "600 K": [0.1, 0.89, 7.5, 33], "900 K": [0.37, 0.82, 6.5, 31]}, "conductivity_over_relaxation_time_by_axis_1e18_per_ohm_m_s": {"a": {"300 K": [0.16, 1.5, 11, 41], "600 K": [0.13, 1.1, 9.3, 40], "900 K": [0.49, 1.0, 8.0, 39]}, "c": {"300 K": [null, 0.52, 4.5, 19], "600 K": [0.05, 0.45, 4.1, 18], "900 K": [0.14, 0.42, 3.6, 17]}}, "undoped_seebeck_coefficient_microvolt_per_K": {"300 K": 58, "600 K": 31, "900 K": 24}, "undoped_seebeck_coefficient_with_scattering_by_density_of_states_microvolt_per_K": {"300 K": -316, "600 K": -183, "900 K": -112}, "undoped_seebeck_coefficient_by_axis_microvolt_per_K": {"a": {"300 K": 17, "600 K": -4, "900 K": -7}, "c": {"300 K": null, "600 K": 306, "900 K": 263}}, "undoped_conductivity_over_relaxation_time_1e18_per_ohm_m_s": {"300 K": 0.00022, "600 K": 0.049, "900 K": 0.36}, "undoped_conductivity_over_relaxation_time_by_axis_1e18_per_ohm_m_s": {"a": {"300 K": 0.0003, "600 K": 0.065, "900 K": 0.48}, "c": {"300 K": 6.7e-05, "600 K": 0.017, "900 K": 0.13}}, "undoped_carriers_of_each_sign_per_cm3": {"300 K": 920000000000000.0, "600 K": 2.7e+17, "900 K": 2.4e+18}, "fermi_level_below_the_valence_band_top_eV": {"300 K": [-0.06, 0.01, 0.12, 0.45], "600 K": [-0.18, -0.06, 0.09, 0.44], "900 K": [-0.24, -0.14, 0.06, 0.42]}, "conductivity_mass_in_electron_masses": {"300 K": [0.23, 0.25, 0.33, 0.83], "600 K": [0.31, 0.32, 0.37, 0.86], "900 K": [0.38, 0.38, 0.43, 0.9]}, "seebeck_mass_in_electron_masses": {"300 K": [0.54, 0.56, 0.56, null], "600 K": [0.56, 0.56, 0.55, 0.41], "900 K": [0.56, 0.56, 0.55, 0.49]}, "highest_power_factor_over_relaxation_time_1e10_W_per_m_K2_s": {"300 K": 6.8, "600 K": 14, "900 K": 20}, "doping_at_that_power_factor_per_cm3": {"300 K": 3e+19, "600 K": 6e+19, "900 K": 1e+20}, "seebeck_coefficient_at_that_power_factor_microvolt_per_K": {"300 K": 152, "600 K": 166, "900 K": 171}, "gap_of_these_bands_eV": 0.45}, "ground_state": {"method": "r²SCAN+rVV10", "program": "dft", "energy_above_hull_meV_per_atom": 34, "magnetic_order": "none"}, "notes_on_the_results": {"notes": ["The bands are r²SCAN's, corrected by a fit to HSE06's own levels at 48 k-points. Near the edges the fit misses a point that is left out of it by about 13 meV, on average.", "The bands have a gap of 0.45 eV, against a gap of 0.33 eV in r²SCAN with spin–orbit coupling. HSE06 was made self-consistent on a thin k-mesh, which can widen a narrow gap by about 0.05 eV.", "Within 0.3 eV of their top, the valence bands have maxima at the zone-boundary point k = (0, 0, 1) (one valley) and at Γ (one valley, 0.02 eV lower). Here k is in the reciprocal axes of the conventional cell. Valleys with a barrier of under 15 meV between them count as one. Where two bands cross, the interpolation can make the crossing look like a valley.", "The sums count the calculated bands' states within 1.2 eV of the band edges, with BoltzTraP2's limit on the Fermi function's argument (fd._FD_XMAX) set to 60. For the second set, our script finds the mean squared velocity at each energy in bins of 0.005 meV, on up to eight randomly shifted k-meshes.", "BoltzTraP2 interpolated the bands from 251 k-points that symmetry leaves distinct, and misses further points near the edges by about 1 meV. The crystal's lattice planes lie up to 9.1 Å apart, so each k-point near a band edge was put on a line of 12 across the zone, at right angles to those planes. As a check, the sums were repeated with lines of half as many, and with a Fourier series that is smoother from one line to the next, each time with other random shifts. That changes the given tables of Seebeck coefficients and conductivities by 5% or less, with a coefficient's size taken as at least 86 μV/K and at most 500. Any that it changes by over 5%, or doesn't give, is null, as is an axis's coefficient wherever its conductivity is. So is any mass or power factor that rests on one, or itself changes by over 10%, or whose best doping isn't settled. A Seebeck mass is also null where the coefficient is under 10 μV/K in size.", "The undoped crystal's own electrons and holes change the coefficient by 10 μV/K or more up to 10¹⁸ per cm³ at 600 K and up to 10¹⁹ at 900 K, and the second set's often at heavier doping and lower temperature too. Those values hang on the gap, and on giving electrons and holes the same relaxation time.", "The undoped values hang on the gap, and the coefficient above all on the assumption that electrons and holes have the same relaxation time. At 300, 600 and 900 K the two sets disagree even in its sign, so the bands alone don't settle it. At 300 K they hold only for a perfect crystal, since a real one's defects can outnumber so few carriers."]}, "run_times": {"this_property": ["r²SCAN single point, 2 runs (7 atoms): 9 s (36 k-points) and 11 s (147 k-points) on 4 vCPUs (AMD EPYC).", "r²SCAN single point with band energies, 2 runs (7 atoms, 100 k-points): 9 s (bands at 10 k-points) and 15 s (bands at 59 k-points) on 4 vCPUs (AMD EPYC).", "r²SCAN+SOC single point with band energies, 4 runs (7 atoms, 64 k-points): from 16 s (bands at 43 k-points) to 26 s (bands at 33 k-points) on 16 vCPUs (Intel Xeon), summing to 82 s.", "r²SCAN+SOC single point with band energies, 2 runs (7 atoms, 64 k-points): 17 s (bands at 4 k-points) and 30 s (bands at 6 k-points) on 4 vCPUs (Intel Xeon).", "Gaussian-process model of a hybrid's correction to the bands, 4 runs: 1 to 2 s each on 4 vCPUs (AMD EPYC), summing to 6 s.", "HSE06+SOC single point with band energies, 3 runs (7 atoms, 3×3×3 k-mesh, light settings): from 88 s to 2.5 min (both of those: bands at 12 k-points) on 16 vCPUs (Intel Xeon), summing to 6.6 min.", "r²SCAN+SOC single point with band energies (7 atoms, 64 k-points, bands at 140 k-points): 81 s on 16 vCPUs (Intel Xeon).", "BoltzTraP2, band interpolation and Boltzmann transport, 3 runs (7 atoms, 8 bands): from 12 s to 15 s (both of those: 251 irreducible k-points) on 4 vCPUs (AMD EPYC), summing to 40 s.", "BoltzTraP2, band interpolation and search for valleys (7 atoms, 8 bands, 117 irreducible k-points): 5 s on 4 vCPUs (AMD EPYC).", "Together these used 2.6 vCPU-hours."]}}